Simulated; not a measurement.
{"formula": "K4AgMg3F12", "space_group": "Im-3m", "property": "band gap", "method": {"name": "HSE06, without phonons or spin–orbit coupling", "program": "dft", "known_error": "We have no test on such magnets, and in our tests on 44 magnetic insulators of 3d metals HSE06 missed the measured gap by 0.7 eV on average."}, "notes": ["Whether the gap is direct is left open, since the calculated cell is nearly 4 copies of a smaller one, whose bands it folds together.", "The remaining notes are on the crystal's structure and ground state.", "r²SCAN can choose the wrong magnetic order, or give one to a crystal that really has none."], "caution": "The crystal's structure or ground state is in some doubt; see the notes after the results.", "structure": {"cell": {"a": 8.16}, "sites": [["K", "8c", 0.25, 0.25, 0.25], ["Ag", "2a", 0, 0, 0], ["Mg", "6b", 0, 0.5, 0.5], ["F", "12d", 0.25, 0, 0.5], ["F", "12e", 0.2645, 0, 0]], "relaxed_in": "r²SCAN", "starting_structure": "a calculated one from the Alexandria database"}, "values": {"band_gap_eV": 2.54, "gap_type": null, "least_direct_gap_eV": null, "sizes_of_the_largest_moments_within_atomic_spheres_μB": {"Ag": 0.65}}, "ground_state": {"method": "r²SCAN", "program": "dft", "energy_above_hull_meV_per_atom": 35, "band_gap_eV": 0.66, "magnetic_order": "ferromagnetic", "kind_of_order_is_decided_in_this_method": false}, "notes_on_the_results": {"notes": ["The remaining notes are on the crystal's structure and ground state.", "The magnetic order is undecided, since the lowest states are too close to rank with confidence. The spins lie 7.1 Å or more apart and hardly couple, so they would be paramagnetic at all but the lowest temperatures.", "A distortion to a lower symmetry strains the crystal by up to 1.8% and shifts atoms by up to 0.07 Å, which is averaged out in the structure that is given."]}, "run_times": {"this_property": ["HSE06 single point with band energies (20 atoms, 3×3×3 k-mesh, bands at 5 k-points, spin-polarised): 38 s on 16 vCPUs (Intel Xeon)."]}}